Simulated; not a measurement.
{"formula": "SrSmCuS3", "space_group": "Pnma", "property": "electric field gradients and quadrupole couplings", "method": {"name": "r²SCAN", "program": "our DFT code", "known_error": "In our tests on 74 crystals, 83 quadrupole couplings of various elements lay typically 10% from the measured ones, and within 25% four times in five, though small ones can be far off."}, "notes": ["The gradients are for atoms at rest. Vzz is the tensor's principal value of largest size. A coupling is the size of eQVzz/h, for the isotope's tabulated quadrupole moment Q (Stone, IAEA, INDC(NDS)-0833, 2021). A site's number counts its element's sites in the structure's order.", "Any hyperfine field from the 4f moments of Sm is left out.", "The remaining notes are on the crystal's structure and ground state.", "Sm is calculated as trivalent, with its 4f electrons held in the core, so their moment and levels are left out. Its PAW file is pslibrary's, regenerated with an added f projector that was set by agreement with VASP.", "Sm's empty 4f level may really lie below the conduction band, and narrow the gap.", "r²SCAN puts Cu's and Ag's filled d levels too high, so such a compound's gap is typically 0.6 to 1.1 eV too narrow, and can close."], "caution": "Some of these results are doubtful; see the notes after them.", "values": {"sites": {"Sr": {"Vzz_1e21_V_per_m2": -1.45, "asymmetry": 0.82, "isotope": "87Sr", "quadrupole_coupling_size_MHz": 10.7, "highest_NQR_line_MHz": 1.68}, "Sm": {"Vzz_1e21_V_per_m2": null}, "Cu": {"Vzz_1e21_V_per_m2": -1.0, "asymmetry": 0.45, "Vzz_axis": "towards a neighbouring S", "isotope": "63Cu", "quadrupole_coupling_size_MHz": 5.33, "highest_NQR_line_MHz": 2.75}, "S1": {"Vzz_1e21_V_per_m2": 4.46, "asymmetry": 0.12, "isotope": "33S", "quadrupole_coupling_size_MHz": 7.49, "highest_NQR_line_MHz": 3.75}, "S2": {"Vzz_1e21_V_per_m2": 4.56, "asymmetry": 0.8, "isotope": "33S", "quadrupole_coupling_size_MHz": 7.66, "highest_NQR_line_MHz": 4.22}, "S3": {"Vzz_1e21_V_per_m2": 4.03, "asymmetry": 0.05, "isotope": "33S", "quadrupole_coupling_size_MHz": 6.77, "highest_NQR_line_MHz": 3.39}}}, "structure": {"cell": {"a": 10.491, "b": 3.974, "c": 12.983}, "sites": [["Sr", "4c", 0.2154, 0.25, 0.0027], ["Sm", "4c", 0.4813, 0.25, 0.7638], ["Cu", "4c", 0.2688, 0.25, 0.2766], ["S", "4c", 0.1031, 0.25, 0.3952], ["S", "4c", 0.2374, 0.25, 0.6738], ["S", "4c", 0.4501, 0.25, 0.3802]], "relaxed_in": "r²SCAN", "starting_structure": "a measured one from the Crystallography Open Database"}, "ground_state": {"method": "r²SCAN", "program": "our DFT code", "energy_above_hull_meV_per_atom": 0, "magnetic_order_without_4f_moments": "none"}, "notes_on_the_results": {"notes": ["In 10²¹ V/m², Vzz comes out as +4.01 (asymmetry 0.26) at Sm. That isn't given as a value, since the 4f electrons are frozen as a round shell, which leaves out their own gradient.", "By Löwdin's projections, Cu's d orbitals hold 9.77 electrons, and dxy + dx²−y² − (dxz + dyz)/2 − dz² is +0.02, with z along the axis of Vzz. These counts move charge from anions to cations, so they compare only between sites with like neighbours, and to about 0.03 electron. A positive imbalance makes Vzz more positive, but uneven p orbitals, which aren't counted, often outweigh it.", "Where the asymmetry is near 1, Vzz's sign and axis say little.", "The remaining notes are on the crystal's structure and ground state.", "Learned potentials relaxed some other structures of this formula and put them higher, and DFT didn't calculate them, so one may still be lower."]}, "run_times": {"this_property": ["Our DFT code, r²SCAN single point with electric field gradients (24 atoms, 84 k-points): 16 s on 16 vCPUs (AMD EPYC).", "Our DFT code, r²SCAN single point (24 atoms, 84 k-points): 29 s on 16 vCPUs (AMD EPYC).", "Together these used 12 vCPU-minutes."]}}